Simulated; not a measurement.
{"formula": "Ti4Mo2C3P3", "space_group": "C2/c", "property": "orbital make-up of the electronic states", "method": {"name": "r²SCAN, with Löwdin's projections of the states", "program": "our DFT code", "known_error": "In our tests on 61 crystals, our DFT code and VASP agreed within 0.05 eV on a centre and 1 point on a share nine times in ten, but another choice of orbitals often changes a share by 10 to 60% of itself, and typically moves a centre by 0.1 eV, or by 0.3 for an early metal's d and 0.7 for a metal's p."}, "notes": ["Our DFT code projects the states on free atoms' orbitals, made orthogonal by Löwdin's method, and our own script averages over energy, so counts and shares are approximate.", "A shell's centre is the mean energy of the middle 80% of its filled states, over all its element's atoms, and its marks are the means around their 10% and 90% points. Its count includes its share of the bonds, so a formally empty shell has one too.", "Energies are from the Fermi level, and states are counted down to −17 eV. A shell may have gaps between its marks, so its centre is a mean and needn't be a level. Weight in a distant band can pull a mark far out, and the centre too.", "Densities of states are of both spins, and are converged to about 5%, except beside narrow peaks and in dips. Those at the Fermi level are averaged over about 0.1 eV, so beside a steep edge they take in its tail.", "The rest of the states lies in shells that aren't named, such as most elements' outer s, or in no orbital, as between the atoms. Most metals' empty p shells aren't projected on, so their neighbours' counts and shares take in part of that weight."], "structure": {"cell": {"a": 9.578, "b": 5.548, "c": 11.717, "beta": 105.79}, "sites": [["Ti", "8f", 0.1171, 0.0821, 0.102], ["Ti", "8f", 0.2153, 0.0844, 0.398], ["Mo", "8f", 0.0534, 0.415, 0.9052], ["C", "4c", 0.25, 0.25, 0], ["C", "8f", 0.0856, 0.2432, 0.5], ["P", "4e", 0, 0.9149, 0.25], ["P", "8f", 0.1661, 0.4172, 0.2506]], "relaxed_in": "r²SCAN", "starting_structure": "a calculated one from the Open Quantum Materials Database"}, "values": {"filled_shells": {"Ti 3d": {"electrons_per_atom": 2.9, "centre_eV": -3.15, "lower_mark_eV": null, "upper_mark_eV": -0.7}, "Mo 4d": {"electrons_per_atom": 5.1, "centre_eV": -3.77, "lower_mark_eV": null, "upper_mark_eV": -1.0}, "C 2p": {"electrons_per_atom": 3.3, "centre_eV": -4.25, "lower_mark_eV": -6.0, "upper_mark_eV": -2.5}, "P 3p": {"electrons_per_atom": 3.7, "centre_eV": -3.93, "lower_mark_eV": -6.2, "upper_mark_eV": -1.4}}, "states_at_the_fermi_level_per_eV_per_atom": 0.34, "mean_states_per_eV_per_atom_in_ranges_from_the_fermi_level": {"−1.5 to 0 eV": 0.36, "−0.3 to 0 eV": 0.26, "0 to 0.3 eV": 0.35, "0 to 1.5 eV": 0.51}, "shares_at_the_fermi_level_percent": {"Ti 3d": 54, "Mo 4d": 31, "P 3p": 6, "C 2p": 5, "the rest": 4}, "states_at_the_fermi_level_per_eV_per_atom_of_its_element": {"Ti 3d": 0.54, "Mo 4d": 0.62, "C 2p": 0.066, "P 3p": 0.085}}, "ground_state": {"method": "r²SCAN", "program": "our DFT code", "energy_above_hull_meV_per_atom": 14, "magnetic_order": "none"}, "notes_on_the_results": {"notes": ["Part of Ti 3d lies far down, among the s bands, which pull its lower mark down to −8.0 eV, so that isn't given as a value.", "Part of Mo 4d lies far down, among the s bands, which pull its lower mark down to −8.5 eV, so that isn't given as a value.", "Within 1.5 eV of the Fermi level the density of states, per eV and atom and averaged over about 0.1 eV, is highest (0.69) at the upper end of that range. Within 1.5 eV of the Fermi level it is lowest (0.19) at −0.40 eV."]}, "run_times": {"this_property": ["Our DFT code, r²SCAN single point with density of states (24 atoms, 256 k-points, 1,176-point k-mesh for the density of states): 89 s on 16 vCPUs (AMD EPYC)."]}}